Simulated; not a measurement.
{"formula": "Na3GaF6", "space_group": "P2_1/c", "property": "dielectric response", "method": {"name": "r²SCAN perturbation theory, at 0 K", "program": "dft", "known_error": "In our tests against measurements, in r²SCAN, electronic permittivities of main-group and closed-shell compounds were typically 4% too high (65 crystals), and static ones under 20 were 4% off (85, mostly measured at room temperature)."}, "notes": ["The indices and the reflectance, at normal incidence, hold well below the gap and above the vibrations, and the polarisability is by Clausius and Mossotti's relation. A single permittivity is a mean over directions, and the single index and the reflectance follow from the mean electronic permittivity. The principal indices are listed lowest first, and the birefringence is their spread.", "Tensors have x along a and y in the plane of a and b, and a Born tensor is that of the atom at its site's listed position, with a row for each direction of the field. An element's sites are numbered in the structure's order.", "The listed frequencies are harmonic, at Γ and transverse, with each degenerate set given once. Stability away from Γ wasn't calculated.", "The remaining notes are on the crystal's structure and ground state.", "The gap of a halide in r²SCAN is typically 25 to 35% too narrow, by our tests."], "structure": {"cell": {"a": 5.418, "b": 5.68, "c": 9.478, "beta": 124.32}, "sites": [["Na", "2a", 0, 0, 0], ["Na", "4e", 0.2255, 0.0613, 0.7449], ["Ga", "2d", 0.5, 0, 0.5], ["F", "4e", 0.1636, 0.1774, 0.4479], ["F", "4e", 0.2608, 0.7232, 0.4281], ["F", "4e", 0.3928, 0.0547, 0.2745]], "relaxed_in": "r²SCAN", "starting_structure": "a calculated one from the Open Quantum Materials Database"}, "values": {"static_permittivity": 7.07, "electronic_permittivity": 1.92, "ionic_permittivity": 5.15, "refractive_index": 1.39, "principal_refractive_indices": [1.386, 1.387, 1.389], "birefringence": 0.003, "reflectance_below_the_gap": 0.026, "electronic_polarisability_Å3_per_formula_unit": 6.77, "static_permittivity_tensor": [[5.57, 0, -0.77], [0, 5.42, 0], [-0.77, 0, 10.2]], "electronic_permittivity_tensor": [[1.93, 0, 0], [0, 1.92, 0], [0, 0, 1.93]], "born_charges_e": [{"site": "Na1", "mean": 1.07, "tensor": [[1.06, 0.03, -0.04], [-0.03, 1.08, 0.01], [0.04, 0.03, 1.07]]}, {"site": "Na2", "mean": 1.06, "tensor": [[1.07, 0.01, 0.02], [0.02, 1.06, 0.02], [-0.01, 0.04, 1.07]]}, {"site": "Ga", "mean": 2.81, "tensor": [[2.82, 0.02, 0.03], [0, 2.8, -0.01], [0.01, 0.01, 2.8]]}, {"site": "F1", "mean": -1.0, "tensor": [[-1.16, 0.21, -0.07], [0.21, -0.98, 0.06], [-0.07, 0.05, -0.86]]}, {"site": "F2", "mean": -1.01, "tensor": [[-0.95, -0.2, -0.09], [-0.2, -1.19, -0.14], [-0.09, -0.13, -0.88]]}, {"site": "F3", "mean": -1.0, "tensor": [[-0.89, -0.01, 0.15], [0.01, -0.83, 0.08], [0.15, 0.08, -1.27]]}], "infrared_active_frequencies_cm-1": [72, 72, 120, 125, 137, 151, 151, 162, 169, 177, 200, 201, 212, 215, 227, 238, 243, 251, 252, 265, 276, 290, 296, 312, 332, 334, 353, 474, 480, 486, 495, 509, 513], "permittivity_that_each_adds": [0.12, 1.59, 0.0, 0.13, 0.57, 0.04, 0.12, 0.57, 0.0, 0.11, 0.21, 0.04, 0.05, 0.04, 0.06, 0.01, 0.11, 0.03, 0.05, 0.13, 0.09, 0.24, 0.22, 0.19, 0.0, 0.01, 0.0, 0.08, 0.13, 0.09, 0.0, 0.08, 0.01], "other_optical_frequencies_cm-1": [82, 89, 92, 136, 140, 150, 168, 170, 204, 209, 214, 221, 278, 288, 296, 307, 314, 316, 383, 391, 395, 438, 537, 539], "highest_polar_longitudinal_frequency_cm-1": 565}, "ground_state": {"method": "r²SCAN", "program": "dft", "energy_above_hull_meV_per_atom": 0, "magnetic_order": "none"}, "notes_on_the_results": {"notes": ["Of the 5.15 that the ions add to the mean permittivity, 1.59 comes from the vibration at 72 cm⁻¹ (kinetic energy 54% F, 25% Ga and 20% Na), 0.57 from that at 137 cm⁻¹ (52% Na, 27% F and 21% Ga) and 0.57 from that at 162 cm⁻¹ (53% F and 43% Na). The lowest vibration that adds 0.1 or more is at 72 cm⁻¹ (51% F, 32% Ga and 17% Na), and adds 0.12. The polar vibrations' mean frequency, weighted by what each adds and taken over inverse squares, is 110 cm⁻¹.", "The lowest optical vibration's kinetic energy is 51% F, 32% Ga and 17% Na, and the highest one's 99% F.", "The structure's symmetry forbids piezoelectricity."]}, "run_times": {"this_property": ["r²SCAN DFPT Γ-point phonons, permittivity and Born charges with their ground state (20 atoms, 36 k-points, further k-points of its own for the field's response): 35 s on 16 vCPUs (AMD EPYC)."]}}